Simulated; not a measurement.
{"formula": "SrMg2Sn", "space_group": "P4/nmm", "property": "Mössbauer parameters", "of": {"nucleus": "119Sn"}, "method": {"name": "r²SCAN", "program": "dft", "known_error": "In our tests its isomer shifts missed 27 measured ones by 0.12 mm/s on average, and its splittings were typically a quarter off, and too large for tin(II)."}, "notes": ["The parameters are for atoms at rest. Velocities are for the γ ray of 23.87 keV. The splitting has the sign of eQVzz, for the excited level's tabulated quadrupole moment Q of −132 mb (Stone, IAEA, INDC(NDS)-0833, 2021).", "The isomer shift is against CaSnO₃ or SnO₂, from the density at the nucleus by a straight line that is fitted to the measured shifts of 27 sites. How well it ranks similar crystals hasn't been tested.", "Spin–orbit coupling is left out, which can move the gradients at and beside Sn. In our tests it moved some heavy elements' by next to nothing, and Bi's in Bi₂Se₃ by over half."], "structure": {"origin_choice": 2, "cell": {"a": 4.642, "c": 11.067}, "sites": [["Sr", "2c", 0.25, 0.25, 0.2549], ["Mg", "2a", 0.75, 0.25, 0], ["Mg", "2c", 0.25, 0.25, 0.5657], ["Sn", "2c", 0.25, 0.25, 0.8368]], "relaxed_in": "r²SCAN", "starting_structure": "a calculated one from the Alexandria database"}, "values": {"sites": {"Sn": {"isomer_shift_mm_per_s": 1.81, "quadrupole_splitting_mm_per_s": -0.85, "Vzz_1e21_V_per_m2": 10.2, "asymmetry": 0, "Vzz_axis": "along c (towards a neighbouring Mg)"}}}, "ground_state": {"method": "r²SCAN", "program": "dft", "energy_above_hull_meV_per_atom": 117, "magnetic_order": "none"}, "notes_on_the_results": {"notes": ["By Löwdin's projections, Sn's valence shell holds 1.50 s and 4.05 p electrons, of which the p orbital along the axis of Vzz holds 1.34 electrons, and the two across it 1.36 each on average. These counts move charge from anions to cations, so they compare only between sites with like neighbours, and to about 0.03 electron. In our tests an imbalance of under 0.2 electron followed the gradient poorly. In a few test crystals an s electron was worth about +3.6 mm/s of shift, and a p electron −0.4."]}, "run_times": {"this_property": ["r²SCAN single point with electric field gradients (8 atoms, 1,620 k-points): 7 s on 16 vCPUs (AMD EPYC).", "r²SCAN single point with electric field gradients (8 atoms, 768 k-points): 31 s on 4 vCPUs (Intel Xeon).", "r²SCAN single point (8 atoms, 384 k-points): 32 s on 4 vCPUs (Intel Xeon).", "Together these used 6.1 vCPU-minutes."]}}